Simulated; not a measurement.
{"formula": "NbRuIrPt", "space_group": "Pmmm", "property": "electric field gradients and quadrupole couplings", "method": {"name": "r²SCAN", "program": "dft", "known_error": "These runs use's own PAW data, which differ from the ground state's."}, "notes": ["The gradients are for atoms at rest. Vzz is the tensor's principal value of largest size. A coupling is the size of eQVzz/h, for the isotope's tabulated quadrupole moment Q (Stone, IAEA, INDC(NDS)-0833, 2021).", "Spin–orbit coupling is left out, which can move the gradients at and beside Ir and Pt. In our tests it moved some heavy elements' by next to nothing, and Bi's in Bi₂Se₃ by over half.", "We haven't compared a gradient at Pt with measurement, so the known error doesn't cover it."], "caution": "Some of these results are doubtful; see the notes after them.", "values": {"sites": {"Nb": {"Vzz_1e21_V_per_m2": 0.94, "asymmetry": 0.53, "isotope": "93Nb", "quadrupole_coupling_size_MHz": 7.3, "highest_NQR_line_MHz": 1.19}, "Ru": {"Vzz_1e21_V_per_m2": -2.47, "asymmetry": 0.81, "isotope": "101Ru", "quadrupole_coupling_size_MHz": 27.5, "highest_NQR_line_MHz": 7.49}, "Ir": {"Vzz_1e21_V_per_m2": 5.29, "asymmetry": 0.16, "Vzz_axis": "along a", "isotope": "191Ir", "quadrupole_coupling_size_MHz": 104, "highest_NQR_line_MHz": 52.4}, "Pt": {"Vzz_1e21_V_per_m2": 1.8, "asymmetry": 0.15}}}, "structure": {"cell": {"a": 3.828, "b": 3.909, "c": 3.977}, "sites": [["Nb", "1a", 0, 0, 0], ["Ru", "1f", 0.5, 0.5, 0], ["Ir", "1d", 0.5, 0, 0.5], ["Pt", "1g", 0, 0.5, 0.5]], "relaxed_in": "r²SCAN", "starting_structure": "a calculated one from the Alexandria database"}, "ground_state": {"method": "r²SCAN", "program": "dft", "energy_above_hull_meV_per_atom": 5, "magnetic_order": "none"}, "notes_on_the_results": {"notes": ["By Löwdin's projections in the DFT code, Ir's d orbitals hold 7.90 electrons, and dxy + dx²−y² − (dxz + dyz)/2 − dz² is −0.01, with z along the axis of Vzz. These counts move charge from anions to cations, so they compare only between sites with like neighbours, and to about 0.03 electron. A positive imbalance makes Vzz more positive, but uneven p orbitals, which aren't counted, often outweigh it.", "The gradient at Pt is what is left of large parts that cancel.", "The gradient at Ir is less sure than the known error says.", "At Nb, Ru and Pt, a coarser mesh of k-points may change the gradient by up to a quarter, or by 0.04 × 10²¹ V/m² where it is small.", "Where the asymmetry is near 1, Vzz's sign and axis say little."]}, "run_times": {"this_property": ["r²SCAN single point with electric field gradients (4 atoms, 16,758 k-points): 5.8 min on 4 vCPUs (Intel Xeon).", "r²SCAN single point with electric field gradients on a coarser k-mesh as a check (4 atoms, 6,656 k-points): 47 s on 4 vCPUs (Intel Xeon).", "r²SCAN single point (4 atoms, 3,456 k-points): 38 s on 4 vCPUs (AMD EPYC).", "Together these used 29 vCPU-minutes."]}}